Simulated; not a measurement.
{"formula": "BaSrAg2H6", "space_group": "C2/c", "property": "band gap", "method": {"name": "HSE06, without phonons or spin–orbit coupling, but for the values that name the coupling", "program": "dft", "known_error": "In our tests on 80 compounds of Cu or Ag, HSE06 missed the measured gap by 0.35 eV on average, and was usually too narrow."}, "notes": ["Coordinates of k are in the reciprocal axes of the conventional cell."], "structure": {"cell": {"a": 9.006, "b": 10.522, "c": 6.92, "beta": 109.18}, "sites": [["Ba", "4e", 0, 0.1681, 0.25], ["Sr", "4e", 0, 0.5766, 0.25], ["Ag", "8f", 0.1991, 0.1353, 0.8319], ["H", "8f", 0.075, 0.3848, 0.1124], ["H", "8f", 0.1691, 0.2572, 0.6524], ["H", "8f", 0.1742, 0.0323, 0.0169]], "relaxed_in": "r²SCAN", "starting_structure": "a calculated one from the Alexandria database"}, "values": {"band_gap_eV": 1.23, "gap_type": "indirect", "valence_top_at": "Γ", "conduction_bottom_at": "zone-boundary point k = (0.5, 0.5, −0.5)", "least_direct_gap_eV": 1.46, "least_direct_gap_at": "zone-boundary point k = (0, 1, 0)", "band_gap_with_spin_orbit_eV": 1.23}, "ground_state": {"method": "r²SCAN", "program": "dft", "energy_above_hull_meV_per_atom": 62, "band_gap_eV": 0.74, "magnetic_order": "none"}, "notes_on_the_results": {"notes": ["Spin–orbit coupling doesn't change the gap in r²SCAN on this structure, and so is taken not to change HSE06's."]}, "run_times": {"this_property": ["HSE06 single point with band energies (20 atoms, 54 k-points, bands at 3 k-points): 16 s on 16 vCPUs (AMD EPYC).", "HSE06 single point (20 atoms, 54 k-points): 19 s on 16 vCPUs (Intel Xeon).", "r²SCAN+SOC single point with band energies (20 atoms, 48 k-points, with a search for the band edges over many further k-points): 21 s on 16 vCPUs (Intel Xeon).", "Together these used 15 vCPU-minutes.", "Of these, the runs added for a study of the band edges with spin–orbit coupling (methods run: r²SCAN+SOC) used 5.6 vCPU-minutes.", "A calculation may also rest on runs that weren't added for it."]}}